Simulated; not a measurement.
{"formula": "YFeCoSi2", "space_group": "I-4m2", "property": "magnetic ordering temperature, exchange couplings and magnons", "method": {"name": "r²SCAN linear response, with a classical Monte Carlo", "program": "The DFT code and UppASD 6.0.2"}, "notes": ["The spins are turned slightly, with all the electrons free to relax, and the energy is mapped on E = −Σ J e·e over pairs of unit vectors, so a positive J favours parallel spins.", "The Curie–Weiss temperature is much rougher than an ordering temperature, and can have the wrong sign where couplings compete.", "A coupling's neighbours are the number of such pairs that an atom of its first site has, on average.", "The remaining notes are on the crystal's structure and ground state.", "r²SCAN puts the magnetic metals Cr, Fe and Co too low in energy beside many of their compounds, so one that has been made can seem unstable, most of all where that element is among its competing phases."], "caution": "Some of these results are doubtful; see the notes after them.", "structure": {"cell": {"a": 3.921, "c": 9.548}, "sites": [["Y", "2a", 0, 0, 0], ["Fe", "2c", 0, 0.5, 0.25], ["Co", "2d", 0, 0.5, 0.75], ["Si", "4e", 0, 0, 0.3669]], "relaxed_in": "r²SCAN", "starting_structure": "a calculated one from the Open Quantum Materials Database"}, "values": {"curie_temperature_K": 121, "mean_field_temperature_K": 294, "curie_weiss_temperature_K": -608, "model_keeps_the_order": true, "magnon_bandwidth_meV": 440, "mean_spins_with_what_they_induce_μB": {"Fe": 0.65, "Co": 0.41}, "chief_couplings": [{"pair": "Fe–Co", "distance_Å": 2.77, "neighbours": 4, "spins": "opposed", "J_meV": -26.3}, {"pair": "Fe–Co", "distance_Å": 6.18, "neighbours": 4, "spins": "opposed", "J_meV": 1.4}, {"pair": "Fe–Co", "distance_Å": 6.18, "neighbours": 4, "spins": "opposed", "J_meV": -1.3}, {"pair": "Fe–Fe", "distance_Å": 3.92, "neighbours": 4, "spins": "parallel", "J_meV": -7.0}, {"pair": "Fe–Fe", "distance_Å": 5.54, "neighbours": 4, "spins": "parallel", "J_meV": -7.8}, {"pair": "Co–Co", "distance_Å": 3.92, "neighbours": 4, "spins": "parallel", "J_meV": -3.2}, {"pair": "Co–Co", "distance_Å": 5.54, "neighbours": 4, "spins": "parallel", "J_meV": -3.5}]}, "ground_state": {"method": "r²SCAN", "program": "dft", "energy_above_hull_meV_per_atom": 19, "magnetic_order": "ferrimagnetic", "kind_of_order_is_decided_in_this_method": null}, "repeats": [{"of": "the spins' linear response", "report": ["It gave no result. No other code that we have gives this response for a metal."]}], "notes_on_the_results": {"notes": ["In this calculation it is a metal.", "All of one atom's couplings add up to: Fe +61.5, Co +89.0 meV. In such a sum each counts as positive where it favours this order. The model fades them out between 12 and 24 Å, and each sum is of the faded ones, though the chief couplings are given whole. In the model, parallel spins lie 119 meV per spin above this order, with the structure held.", "In the model this order is stable against every small turn, so no spiral, canting or other order lies lower.", "Moments this small change their size as they turn, which the model leaves out, so the temperatures may be wrong by a factor of two or more. Couplings that oppose this order cancel 45% of those that favour it. The Monte Carlo's figure is sensitive to errors in that share. In a ferrimagnet the Curie–Weiss temperature describes only the susceptibility far above the transition, and says little about the transition itself.", "The magnons are from linear spin-wave theory without anisotropy, and the stiffness D of ħω = Dq² is 532 meV Å². That is an exchange stiffness A of 0.69 pJ/m. But the long waves depend too much on distant couplings for that to be given as a value. The higher magnons would be broadened by the electrons' spin flips. The model holds these small moments at a fixed size, so its magnons may be far off.", "The response is on a k-mesh of 1,176 points, with a smearing of 0.1 eV.", "A metal's distant couplings converge slowly. In our test on 142 metals of up to 16 atoms, by the force theorem, a k-mesh 1.5 times as fine, with the couplings faded out by 36 Å, changed the mean-field temperature by a median 1%. It changed those stiffnesses and magnon speeds that we would give as values by a median 3%, and one in ten by over 14%, and it reversed the order's stability against small turns in 9 of the metals.", "The remaining notes are on the crystal's structure and ground state.", "Whether the kind of order is decided isn't given, since it didn't pass our checks.", "DFT often gives a metal weak moments that the real one lacks, so this one's may not be real."]}, "run_times": {"this_property": ["r²SCAN single point (5 atoms, 200 k-points, spin-polarised, light settings): 9 s on 4 vCPUs (AMD EPYC).", "r²SCAN single point with exchange couplings (5 atoms, 1,176 k-points, spin-polarised): 8.4 min on 4 vCPUs (Intel Xeon).", "UppASD, classical Heisenberg Monte Carlo temperature scan with the model's ground state and spin waves (2 spins and 1,538 couplings per cell, supercells of some thousands of spins): 5.8 min on 4 vCPUs (AMD EPYC).", "Together these used 57 vCPU-minutes."]}}